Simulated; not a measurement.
{"material": "amorphous Al₀.₈Er₀.₂O₁.₅ on monolayer WSe₂", "family": "amorphous insulators on monolayer channels", "design": {"channel": "WSe2", "host": "Al", "guest": "Er", "share": 0.2, "nitrogen": 0}, "what": "one cell of amorphous Al₀.₈Er₀.₂O₁.₅", "formula": "Al37Er9O69", "method": "Quenched from the melt with the learned potential PET-MAD, which also gave the vibrations, and relaxed with its cell in r²SCAN (our DFT code). The gap with vibrations is from one snapshot, so its difference from the gap at rest is noisy. A gap is at Γ. It passes over one filled level for every 20 anions, and up to as many empty ones that are spread over fewer than ten atoms. Our DFT code is version 0.2.0, and VASP is version 6.6.1, in our patched build r10. PET-MAD gives forces in two ways, as the gradient of its energy and by a quicker direct prediction, which needn't agree with it. This cell was quenched with the gradient, and the glasses in the method's own check against measurements with the direct forces. The optical permittivity is from r²SCAN in VASP.", "check_against_measurements": {"summary": "This method failed its check, against 20 barriers for holes by photoemission on MoS₂ and WS₂ of one or more layers. A change of insulator was 1.31 eV off (root mean square), where 0.5 was allowed and predicting no change gives 1.28. The values were 1.0 eV off, and the worst, one each of TiO₂ and ZnO, 2.5 eV. Three changes of channel on silica were 0.95 eV off, against 0.57. Six conduction edges by internal photoemission were from 0.4 eV too low to 1.4 eV too high. These figures are from before hydrogen was tethered to the anions in the melt. The channel's gap, which the barrier for electrons subtracts, is unchecked, as are the density, the permittivity and the bonds.", "properties": {}}, "known_limit": "Where our DFT code holds a lanthanide's 4f shell in the core, it uses pslibrary's PAW files with an added f projector. That projector was set by agreement with VASP, so a repeat in VASP isn't wholly independent.", "caveats": ["The learned potential treated Er as Y. DFT has Er with its 4f shell in the core, so the edges leave out any 4f levels.", "By our own rule, a cell is partly crystallised if its cations' strongest Bragg peak is over half a perfect crystal's. Glassy ones have 0.15 to 0.4 of it, and some lie between.", "The hybrid's gaps of these glasses can miss those of real films by about 2 eV either way. Silica's is 9.9 eV against a measured 8.9 (Afanas'ev and Stesmans, 2000)."], "quench_ps": 13.8, "partly_crystallised": false, "density_g_cm3": 4.192, "optical_permittivity_zz": 2.813, "gap_ev": {"r2scan": 4.199, "hse06": 5.241, "dielectric_dependent_pbe0": 7.012, "dielectric_dependent_pbe0_with_vibrations": 6.765}, "cations": {"Al": {"anions_around": 4.243, "median_bond_angstrom": 1.78}, "Er": {"anions_around": 6.889, "median_bond_angstrom": 2.304}}, "largest_force_left_ev_angstrom": 0.038, "structure_from_learned_potential": {"lattice_angstrom": [[11.289, 0.0, 0.0], [0.0, 11.289, 0.0], [0.0, 0.0, 11.289]], "sites_fractional": [["O", 0.4517, 0.8702, 0.444], ["O", 0.9279, 0.2593, 0.7806], ["O", 0.6702, 0.2099, 0.2065], ["O", 0.262, 0.589, 0.214], ["Al", 0.4621, 0.4169, 0.5955], ["O", 0.6888, 0.3761, 0.0323], ["O", 0.3667, 0.9468, 0.0268], ["Al", 0.1429, 0.6058, 0.3083], ["Al", 0.8424, 0.3533, 0.6832], ["Al", 0.5833, 0.7125, 0.9537], ["O", 0.7971, 0.1485, 0.9575], ["Al", 0.0287, 0.285, 0.1385], ["Al", 0.4044, 0.9212, 0.5899], ["O", 0.5726, 0.1085, 0.399], ["Al", 0.2374, 0.0792, 0.427], ["O", 0.9485, 0.9378, 0.0357], ["Al", 0.65, 0.5593, 0.7335], ["Al", 0.3492, 0.7504, 0.7815], ["Al", 0.0814, 0.6176, 0.9253], ["Al", 0.9112, 0.9034, 0.6888], ["O", 0.1445, 0.3012, 0.2416], ["O", 0.3509, 0.0746, 0.3167], ["O", 0.0784, 0.3727, 0.0231], ["O", 0.8187, 0.0193, 0.7255], ["Al", 0.5004, 0.9122, 0.095], ["Al", 0.8694, 0.8815, 0.1581], ["O", 0.3804, 0.5363, 0.5282], ["O", 0.43, 0.726, 0.9114], ["O", 0.6118, 0.5929, 0.3617], ["O", 0.5425, 0.0168, 0.2006], ["O", 0.8743, 0.7413, 0.7294], ["Al", 0.1151, 0.325, 0.3923], ["O", 0.8822, 0.2548, 0.1592], ["Er", 0.246, 0.4193, 0.1101], ["Er", 0.5067, 0.6883, 0.4963], ["O", 0.1334, 0.7465, 0.3864], ["Al", 0.5602, 0.4586, 0.0727], ["Al", 0.4851, 0.9878, 0.35], ["O", 0.3666, 0.1323, 0.847], ["O", 0.6694, 0.6492, 0.6029], ["O", 0.2727, 0.3434, 0.8682], ["O", 0.9315, 0.4398, 0.5863], ["O", 0.033, 0.9454, 0.7873], ["O", 0.3956, 0.2824, 0.6317], ["Al", 0.3276, 0.4916, 0.8768], ["Er", 0.2919, 0.7393, 0.0866], ["O", 0.5313, 0.4053, 0.2215], ["O", 0.4506, 0.7972, 0.1914], ["O", 0.1262, 0.0257, 0.3359], ["O", 0.4161, 0.7719, 0.6453], ["Er", 0.482, 0.2088, 0.2066], ["Al", 0.8134, 0.1481, 0.7993], ["Al", 0.3139, 0.9999, 0.8893], ["Er", 0.6334, 0.7277, 0.2205], ["O", 0.0102, 0.5973, 0.2288], ["Er", 0.2116, 0.0575, 0.1463], ["O", 0.7942, 0.0164, 0.1684], ["O", 0.1708, 0.0255, 0.9483], ["O", 0.3145, 0.2279, 0.0869], ["O", 0.5554, 0.3692, 0.4863], ["Al", 0.1541, 0.9772, 0.6793], ["Al", 0.049, 0.5027, 0.6555], ["O", 0.7855, 0.4837, 0.7578], ["Al", 0.6894, 0.0684, 0.2773], ["O", 0.1816, 0.4112, 0.6452], ["O", 0.2075, 0.2282, 0.4761], ["O", 0.678, 0.2347, 0.7901], ["O", 0.928, 0.6164, 0.9781], ["O", 0.6187, 0.8431, 0.0273], ["O", 0.1168, 0.4826, 0.4032], ["O", 0.7742, 0.2567, 0.5795], ["O", 0.9646, 0.299, 0.4013], ["O", 0.2214, 0.5625, 0.9748], ["Al", 0.826, 0.2384, 0.4342], ["Al", 0.2428, 0.2576, 0.6322], ["Al", 0.8855, 0.1038, 0.0775], ["Al", 0.0638, 0.9086, 0.935], ["O", 0.9358, 0.88, 0.3058], ["O", 0.5047, 0.0186, 0.6429], ["Al", 0.8062, 0.7203, 0.5875], ["Al", 0.8211, 0.9319, 0.4077], ["O", 0.584, 0.6091, 0.0713], ["Al", 0.0925, 0.8774, 0.3053], ["O", 0.4272, 0.438, 0.9903], ["Al", 0.6074, 0.4363, 0.3593], ["O", 0.6871, 0.6535, 0.8536], ["O", 0.0168, 0.555, 0.7964], ["O", 0.3002, 0.5977, 0.7619], ["Al", 0.3873, 0.2483, 0.9428], ["Er", 0.9067, 0.4949, 0.3834], ["O", 0.2783, 0.8968, 0.7728], ["Al", 0.8571, 0.613, 0.8316], ["O", 0.1613, 0.1423, 0.7036], ["O", 0.0495, 0.8821, 0.5866], ["Er", 0.5816, 0.1769, 0.6028], ["O", 0.7497, 0.362, 0.3556], ["O", 0.5267, 0.2141, 0.0063], ["O", 0.9165, 0.6649, 0.4916], ["O", 0.8085, 0.0888, 0.3935], ["Al", 0.7565, 0.3416, 0.1814], ["O", 0.1685, 0.8641, 0.1713], ["O", 0.8102, 0.4935, 0.1953], ["O", 0.8188, 0.8697, 0.5488], ["Al", 0.0533, 0.7406, 0.5215], ["Al", 0.891, 0.6066, 0.1292], ["Al", 0.6666, 0.2429, 0.9488], ["O", 0.1286, 0.7659, 0.9423], ["O", 0.5193, 0.4825, 0.724], ["O", 0.1297, 0.6303, 0.5998], ["Er", 0.1037, 0.2219, 0.881], ["O", 0.6881, 0.8934, 0.3324], ["O", 0.2634, 0.9894, 0.5537], ["O", 0.0427, 0.1447, 0.0718], ["O", 0.8147, 0.7391, 0.1519], ["Al", 0.2595, 0.55, 0.6187]]}, "structure_after_r2scan": {"lattice_angstrom": [[11.572, -0.061, -0.322], [-0.061, 10.877, 0.12], [-0.322, 0.12, 11.363]], "sites_fractional": [["O", 0.46, 0.8613, 0.4429], ["O", 0.9244, 0.2536, 0.7841], ["O", 0.6729, 0.2128, 0.2126], ["O", 0.2522, 0.5933, 0.2217], ["Al", 0.4531, 0.4112, 0.5687], ["O", 0.6819, 0.3684, 0.0253], ["O", 0.3665, 0.9417, 0.0308], ["Al", 0.1369, 0.6083, 0.3102], ["Al", 0.8486, 0.3554, 0.6811], ["Al", 0.5925, 0.7177, 0.9477], ["O", 0.7862, 0.147, 0.9569], ["Al", 0.0228, 0.3133, 0.1218], ["Al", 0.41, 0.9167, 0.5798], ["O", 0.5819, 0.1016, 0.3992], ["Al", 0.2462, 0.0787, 0.4243], ["O", 0.9526, 0.9504, 0.0456], ["Al", 0.659, 0.5704, 0.7207], ["Al", 0.3573, 0.7457, 0.7785], ["Al", 0.0739, 0.5893, 0.9595], ["Al", 0.9197, 0.9057, 0.6949], ["O", 0.1378, 0.2972, 0.2328], ["O", 0.3557, 0.075, 0.3191], ["O", 0.071, 0.4471, 0.055], ["O", 0.8215, 0.0089, 0.741], ["Al", 0.502, 0.9072, 0.0934], ["Al", 0.8674, 0.8875, 0.1603], ["O", 0.3603, 0.5309, 0.5132], ["O", 0.4431, 0.7284, 0.9046], ["O", 0.6031, 0.5921, 0.3651], ["O", 0.5438, 0.0111, 0.2042], ["O", 0.8848, 0.7381, 0.7282], ["Al", 0.1087, 0.3183, 0.3835], ["O", 0.886, 0.2645, 0.151], ["Er", 0.2509, 0.4258, 0.1219], ["Er", 0.5078, 0.6733, 0.5052], ["O", 0.1346, 0.749, 0.3934], ["Al", 0.5604, 0.4547, 0.0611], ["Al", 0.4875, 0.9838, 0.3492], ["O", 0.3278, 0.1428, 0.8574], ["O", 0.6791, 0.6693, 0.5957], ["O", 0.2399, 0.347, 0.9025], ["O", 0.9386, 0.4416, 0.591], ["O", 0.0412, 0.9477, 0.7946], ["O", 0.3946, 0.2806, 0.6328], ["Al", 0.3122, 0.4909, 0.8847], ["Er", 0.2869, 0.7472, 0.0952], ["O", 0.5312, 0.4064, 0.2097], ["O", 0.4582, 0.7838, 0.1872], ["O", 0.1292, 0.0373, 0.3316], ["O", 0.4095, 0.7664, 0.6405], ["Er", 0.4894, 0.2056, 0.2098], ["Al", 0.804, 0.1454, 0.8022], ["Al", 0.3027, 0.9944, 0.899], ["Er", 0.6366, 0.7204, 0.2199], ["O", 0.9996, 0.6089, 0.2377], ["Er", 0.2029, 0.0768, 0.1516], ["O", 0.7988, 0.0272, 0.1667], ["O", 0.1679, 0.0186, 0.9637], ["O", 0.3224, 0.2331, 0.1036], ["O", 0.5338, 0.3508, 0.4607], ["Al", 0.1617, 0.9666, 0.6771], ["Al", 0.0547, 0.4976, 0.6736], ["O", 0.7878, 0.4854, 0.7508], ["Al", 0.6947, 0.0615, 0.2765], ["O", 0.1819, 0.4012, 0.6545], ["O", 0.2125, 0.2304, 0.4694], ["O", 0.6648, 0.2234, 0.7849], ["O", 0.9149, 0.6118, 0.9811], ["O", 0.6199, 0.8504, 0.029], ["O", 0.1122, 0.4794, 0.4019], ["O", 0.7744, 0.2536, 0.5825], ["O", 0.9629, 0.2964, 0.4039], ["O", 0.2397, 0.5753, 0.9855], ["Al", 0.826, 0.2399, 0.4397], ["Al", 0.2452, 0.2522, 0.6251], ["Al", 0.8881, 0.1132, 0.0717], ["Al", 0.0576, 0.9019, 0.9468], ["O", 0.944, 0.8837, 0.3053], ["O", 0.5025, 0.0211, 0.6397], ["Al", 0.8164, 0.7261, 0.5835], ["Al", 0.8353, 0.9305, 0.4045], ["O", 0.5941, 0.6072, 0.0641], ["Al", 0.0964, 0.882, 0.3048], ["O", 0.4322, 0.4241, 0.9698], ["Al", 0.607, 0.4321, 0.353], ["O", 0.6888, 0.658, 0.8472], ["O", 0.0216, 0.5425, 0.8135], ["O", 0.309, 0.5864, 0.7591], ["Al", 0.3782, 0.2534, 0.9559], ["Er", 0.9101, 0.4965, 0.3855], ["O", 0.2734, 0.8885, 0.7814], ["Al", 0.8628, 0.6112, 0.8322], ["O", 0.1599, 0.1335, 0.6878], ["O", 0.0551, 0.8799, 0.5927], ["Er", 0.5848, 0.1775, 0.5929], ["O", 0.7498, 0.3691, 0.3678], ["O", 0.519, 0.1977, 0.0047], ["O", 0.9173, 0.6693, 0.4875], ["O", 0.8133, 0.0897, 0.3922], ["Al", 0.7573, 0.3409, 0.1729], ["O", 0.1776, 0.8738, 0.181], ["O", 0.8038, 0.4957, 0.1984], ["O", 0.8357, 0.8814, 0.5497], ["Al", 0.0553, 0.7389, 0.5225], ["Al", 0.8842, 0.6102, 0.13], ["Al", 0.6525, 0.2303, 0.9427], ["O", 0.1078, 0.7527, 0.9736], ["O", 0.5351, 0.5032, 0.6646], ["O", 0.1286, 0.6262, 0.6082], ["Er", 0.1088, 0.197, 0.8594], ["O", 0.7056, 0.8867, 0.3253], ["O", 0.2684, 0.9811, 0.5502], ["O", 0.0405, 0.1773, 0.0428], ["O", 0.8086, 0.7436, 0.1482], ["Al", 0.2575, 0.5437, 0.6155]]}, "run_times": ["r²SCAN and HSE06 on the channel in our DFT code, 2 runs (3 to 12 atoms): 24 to 45 s each on 16 vCPUs (AMD EPYC, Intel Xeon).", "melt and quench of the film with PET-MAD, 16 runs (152 atoms): 2,171 to 4,158 s each on 4 vCPUs (AMD EPYC).", "relaxation of the sheet on the film with PET-MAD and D3, 16 runs (188 atoms): 579 to 1,018 s each on 4 vCPUs (AMD EPYC).", "r²SCAN+rVV10 relaxation of the stack in our DFT code, 16 runs (188 atoms): 88 to 176 s each on 16 vCPUs (AMD EPYC, Intel Xeon).", "melt, quench and vibrations of the glass with PET-MAD, on its energy's gradient, 6 runs (115 atoms): 2,101 to 4,535 s each on 4 vCPUs (AMD EPYC, Intel Xeon).", "r²SCAN relaxation of the glass in our DFT code, 6 runs (115 atoms): 203 to 601 s each on 16 vCPUs (AMD EPYC, Intel Xeon).", "levels of the glass in our DFT code, once with HSE06 and twice with dielectric-dependent PBE0, 6 runs (115 atoms): 159 to 315 s each on 16 vCPUs (AMD EPYC, Intel Xeon)."]}